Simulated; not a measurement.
{"formula": "CaFeAs2O7", "space_group": "P2_1/c", "property": "magnetic ground state among collinear orders", "method": {"name": "r²SCAN+U (U = 2.5 eV on Fe)", "program": "dft", "known_error": "On oxides and halides with a U in our tests, it told rightly whether a magnet has a net moment or is an antiferromagnet in 158 of 184, missed measured ordered moments by 0.3 μB on average, and gave an order to 10 of 11 that really have none."}, "notes": ["The moments are spins alone, and a site's is that within a sphere whose radius is about 0.4 of its atom's shortest bond.", "In our tests on oxides, the gap in r²SCAN with a U missed measured ones by 0.5 eV on average, and was about as often too wide as too narrow."], "caution": "Some of these results are doubtful; see the notes after them.", "values": {"magnetic_order": "antiferromagnetic", "kind_of_order_is_decided_in_this_method": true, "net_moment_μB_per_formula_unit": 0.0, "site_moments_μB": {"Fe": [3.38, -3.38]}, "list_of_orders": [{"order": "the ground state's order (spins opposed in none of the Fe–Fe pairs at 4.78 Å, none at 5.26 Å and all at 5.52 Å)", "energy_meV_per_magnetic_atom": -3.4}, {"order": "spins opposed in all of the Fe–Fe pairs at 4.78 Å, all at 5.26 Å and all at 5.52 Å", "energy_meV_per_magnetic_atom": -3.2}, {"order": "spins opposed in all of the Fe–Fe pairs at 4.78 Å, none at 5.26 Å and none at 5.52 Å", "energy_meV_per_magnetic_atom": -2.3}, {"order": "spins opposed in all of the Fe–Fe pairs at 4.78 Å, half at 5.26 Å and all at 5.52 Å", "energy_meV_per_magnetic_atom": -2.2}, {"order": "parallel spins", "energy_meV_per_magnetic_atom": 0}]}, "structure": {"cell": {"a": 7.477, "b": 9.017, "c": 9.486, "beta": 111.68}, "sites": [["Ca", "4e", 0.2412, 0.0645, 0.0815], ["Fe", "4e", 0.3056, 0.0588, 0.6907], ["As", "4e", 0.0756, 0.7399, 0.761], ["As", "4e", 0.4765, 0.7063, 0.0394], ["O", "4e", 0.0574, 0.6326, 0.613], ["O", "4e", 0.1282, 0.2419, 0.7054], ["O", "4e", 0.1604, 0.5884, 0.2633], ["O", "4e", 0.2453, 0.65, 0.9208], ["O", "4e", 0.3707, 0.2048, 0.5528], ["O", "4e", 0.4791, 0.0793, 0.3245], ["O", "4e", 0.4741, 0.6199, 0.6011]], "relaxed_in": "r²SCAN+U (U = 2.5 eV on Fe)", "starting_structure": "a calculated one from the Materials Project"}, "ground_state": {"method": "r²SCAN+U", "program": "dft", "energy_above_hull_meV_per_atom": 19}, "notes_on_the_results": {"notes": ["By their coarse meshes of k-points, the list's energies can be several meV off.", "Spins are parallel out to 5.26 Å, and opposed in all of the Fe–Fe pairs at 5.52 Å and in all at 5.60 Å. The spins form (102) layers 1.2 to 2.0 Å apart, two up and two down.", "This is the lowest state found from 14 collinear starts. The list's distances and energies, per Fe, are from rougher runs with fewer k-points, on the structure relaxed from parallel spins. With the full k-points, and relaxed only where that promised a gain, this state lies 3.4 meV per Fe below parallel spins. The list leaves out further states, from −2.1 up.", "The electrons with a U may settle in several states, and this is the lowest that a search found in this cell."]}}